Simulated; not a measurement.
{"step": "Si3H8* → SiH3SiH2SiH2* + H*", "covered_by": "CH3*, 6 in the cell, or 3.8 a nm²", "face": "PtSi(011)", "about": "Part of a network of reactions for the thermal atomic layer deposition of PtSi on itself. The slab was cut from the crystal at rev-vdW-DF2's lattice (a = 5.657, b = 3.626, c = 5.967 Å), and is 8.2 Å thick, with its lowest 50% of atoms held and Si outermost. In rev-vdW-DF2 it had the lowest surface energy of 37 endings of 9 low-index faces that aren't polar, each in its smallest cell, at chemical potentials midway between those of the film's equilibria with its two neighbouring solids. In rev-vdW-DF2's tests of this slab with Cl, CO and an adatom, a finer k-mesh than the energies' moved an energy of adsorption by up to 0.02 eV (1.4%), and more held layers by 0.11 eV (9.7%), where the percentages are of those energies' mean size.", "method": "Plane-wave PAW DFT in our DFT code. rev-vdW-DF2 made the structures and vibrations, from starts that learned potentials proposed, and r²SCAN+rVV10, optB88-vdW and RPBE are single points on those structures. optB88-vdW is close kin to rev-vdW-DF2, so their agreement shows little. RPBE has no dispersion, so it binds large fragments too weakly, to the slab and to each other. A star marks what is adsorbed. Energies are electronic, with no zero-point energy unless they say so. PET-MAD ran with D3 dispersion. The slab is Pt48Si48, with its lowest 48 atoms held, in a cell of 1.58 nm² by 27.5 Å, with a dipole correction. Its k-mesh is 2×2 shifted for structures and 2×2 shifted for energies, which are extrapolated from a Gaussian smearing of 0.2 eV. Each energy had a search for lower electronic states. rev-vdW-DF2's also tested for a magnet, and the other methods have spin only where it found one. In a bond or a structure the slab's atoms are marked (s) and the layer's (l), and z is from the slab's highest atom under the layer alone. Atoms count as bonded within 1.22 times the sum of their covalent radii plus 0.1 Å, and hollows of different stacking aren't told apart. Wavenumbers are with the slab held still, so by the reduced mass the stretch of a bond to one of its atoms is too low, by up to about half where that atom is much the lighter. The layer is held still too, so the stretch of a heavy atom's bond to one of its light atoms can be several times too low. The layer's copies are spectators, and whatever the equation names is added to them. Every structure has that same count, which stay whole on the slab but are arranged anew, and its energy is taken against the layer alone, as its own search arranged it, which needn't be the lowest way. What is added can squeeze the spectators into the rest of a small cell, which can cost more than on a wide face at this coverage. Only a metal atom that is added, bare or in a complex, may bond to spectators, and not if one of its ligands is their like. Any other bond to one counts as another species, and so as another step. Whether such a layer would form, or last at a process's temperature, isn't tested here. Each reactant and product is at its lowest found, in a cell of its own with the whole layer. But Si3H8* was sought by landing the free molecule, so a lower form may lie behind a barrier. A path may pass through such a form, and the values still count from the given one.", "the_layer_alone_in_rev-vdW-DF2": {"copies_by_their_bonds": {"C to 1 Si": 6}}, "search": "The learned potential PET-MAD began 18 scans and 40 guesses with the bonds half made, tried tops in 112 further arrangements of the spectators, and refined the lowest. A further search put DFT's top on the clean face among the spectators. DFT tried only the lowest few paths, and a lower one may exist. Moves between sites, of the spectators too, are taken to be faster than the step.", "known_errors": ["Against 15 barriers of small molecules on Ru, Rh, Ir and NiAl, derived from measurements (three are those of functionals that match molecular beams, one of them RPBE), the mean absolute error was 0.41 eV (46% of the mean size) in rev-vdW-DF2, 0.50 (55%) in r²SCAN+rVV10, 0.35 (39%) in optB88-vdW and 0.16 (18%) in RPBE. On average rev-vdW-DF2 put the 7 from the gas 0.56 eV (77%) too low, the 5 splittings on the surface 0.29 eV (31%) too low and the 3 recombinations 0.28 eV (22%) too high. In rev-vdW-DF2, 29 differences between them of over 0.2 eV (0.87 on average) were 58% off, and 86% had the right sign. So rev-vdW-DF2 missed our pass mark (0.2 eV and 25%, with differences under 50% off and 85% right in sign). RPBE met it. Trends between faces are barely tested. No measured case had a halogen, a precursor or a large ligand, or was on Mo or a silicide.", "That check is of clean faces. Among spectators only two values were checked, water's binding among O on Ru and CO's barrier to burning among O on Rh (with 0.44 of a layer, against the measured 0.5), and the mean absolute error was 0.18 eV (20% of the mean size) in rev-vdW-DF2, 0.33 (37%) in r²SCAN+rVV10, 0.18 (21%) in optB88-vdW and 0.27 (30%) in RPBE. These are too few for a pass.", "A lower arrangement may exist. A fragment that is no step's reactant has seldom had such a start.", "Of 161 random states and tops on covered faces, a search twice as long from another seed found one lower by over 0.1 eV for 29 (18%), by 1.12 eV at most, and only a higher one for 25. It found one for 1 of the 2 that had none.", "In 14 random cases with no spin in the narrower cells, VASP's r²SCAN+rVV10 gave the saddles' heights over their two ends within 0.008 eV of this program's on average (1.0% of their mean size), and 0.04 eV at worst."], "outcome": "The top is a saddle that was converged on DFT's forces, with a negative curvature along its mode. DFT relaxations from its two sides gave the structures before and after it. Those could stop at 0.05 eV/Å, so either may be a shelf and no true minimum.", "top_above_the_reactants_eV": {"covered": {"rev-vdW-DF2": 0.39, "r²SCAN+rVV10": 0.3, "optB88-vdW": 0.49, "RPBE": 0.72, "range": "0.42 eV, 88% of their mean size (0.19 eV without RPBE)"}, "clean": {"rev-vdW-DF2": 0.29, "r²SCAN+rVV10": 0.18, "optB88-vdW": 0.37, "RPBE": 0.42}}, "top_above_the_free_molecule_eV": {"covered": {"rev-vdW-DF2": -0.14, "r²SCAN+rVV10": -0.25, "optB88-vdW": -0.19, "RPBE": 1.05, "range": "1.30 eV, 319% of their mean size (0.11 eV without RPBE)", "signs": "differ, but only by RPBE's"}, "clean": {"rev-vdW-DF2": -0.2, "r²SCAN+rVV10": -0.33, "optB88-vdW": -0.22, "RPBE": 0.72}}, "top_above_the_products_eV": {"covered": {"rev-vdW-DF2": 1.73, "r²SCAN+rVV10": 1.92, "optB88-vdW": 1.76, "RPBE": 1.95, "range": "0.22 eV, 12% of their mean size (0.19 eV without RPBE)"}, "clean": {"rev-vdW-DF2": 1.66, "r²SCAN+rVV10": 1.86, "optB88-vdW": 1.69, "RPBE": 1.78}}, "reaction_energy_eV": {"covered": {"rev-vdW-DF2": -1.33, "r²SCAN+rVV10": -1.62, "optB88-vdW": -1.27, "RPBE": -1.23, "range": "0.39 eV, 29% of their mean size (0.35 eV without RPBE)", "signs": "agree"}, "clean": {"rev-vdW-DF2": -1.37, "r²SCAN+rVV10": -1.68, "optB88-vdW": -1.32, "RPBE": -1.36}}, "rise_of_the_top_from_the_clean_face_eV": {"rev-vdW-DF2": 0.06, "r²SCAN+rVV10": 0.08, "optB88-vdW": 0.03, "RPBE": 0.33, "range": "0.30 eV, 240% of their mean size (0.05 eV without RPBE)", "signs": "too near zero to tell"}, "rates": {"about": "By transition-state theory, at kT/h over the highest in free energy of the top and the two sides, with no tunnelling, diffusion or count of equivalent paths. Where two fragments meet, a constant is per site, and is to be multiplied by both coverages. The adsorbate's atoms vibrate harmonically on a rigid slab, with imaginary modes and those under 50 cm⁻¹ raised to that, which understates the entropy of what is loosely bound. They leave out the layer's own vibrations and the entropy of its arrangements.", "°C": [200, 300, 400], "forward": {"rev-vdW-DF2_zero_point_change_to_the_top_eV": -0.05, "rev-vdW-DF2_prefactor_over_the_top_at_300_°C_per_s": "2.9e+11", "log10_rate_constant_per_s": {"rev-vdW-DF2": [7.8, 8.4, 8.9], "r²SCAN+rVV10": [8.8, 9.3, 9.6], "optB88-vdW": [6.7, 7.5, 8.1], "RPBE": [4.3, 5.5, 6.4], "range": [4.5, 3.8, 3.2], "range_without_RPBE": [2.1, 1.8, 1.5]}}, "backward": {"rev-vdW-DF2_zero_point_change_to_the_top_eV": -0.04, "rev-vdW-DF2_prefactor_over_the_top_at_300_°C_per_s": "4.4e+12", "log10_rate_constant_per_s": {"rev-vdW-DF2": [-5.3, -2.2, 0.1], "r²SCAN+rVV10": [-7.4, -3.8, -1.4], "optB88-vdW": [-5.7, -2.5, -0.2], "RPBE": [-7.7, -4.2, -1.6], "range": [2.4, 2.0, 1.7], "range_without_RPBE": [2.1, 1.6, 1.5]}}, "from_the_gas": {"about": "Of an ideal gas that is trapped at every collision, and then either leaves or takes this step, on 15 sites a nm². It assumes a free way to where the path begins, which may be a ready hole in the layer, so the real chance may be orders of magnitude lower.", "collisions_per_site_and_s_at_10_Pa": [8400.0, 7600.0, 7000.0], "log10_chance_per_collision_if_the_way_in_is_free": {"rev-vdW-DF2": [-3.5, -3.7, -3.8], "r²SCAN+rVV10": [-2.4, -2.7, -3.0], "optB88-vdW": [-3.0, -3.3, -3.4], "RPBE": [-16.2, -14.2, -12.7], "range": [13.8, 11.5, 9.7], "range_without_RPBE": [1.1, 1.0, 0.8]}}}, "in_rev-vdW-DF2": {"apart": {"Si3H8*": "it lies clear of the slab", "H*": "H to 1 Si", "SiH3SiH2SiH2*": "Si to 1 Si"}, "along_the_path": {"before": {"eV_against_the_top_on_the_structures_mesh": -0.28, "parting_Si8–H9_Å": 1.5, "bonded": "no bond to the slab"}, "top": {"eV_against_the_top_on_the_structures_mesh": 0.0, "parting_Si8–H9_Å": 1.71, "bonded": "H to 1 Si"}, "after": {"eV_against_the_top_on_the_structures_mesh": -1.14, "parting_Si8–H9_Å": 3.01, "bonded": "Si to 1 Pt; H to 1 Si"}}, "at_the_top": {"bonds_to_the_slab_Å": {"H9–Si(s)": [1.65]}, "own_bonds_Å": {"Si1–H2": 1.5, "Si1–H3": 1.5, "Si1–H4": 1.49, "Si1–Si5": 2.35, "Si5–H6": 1.5, "Si5–H7": 1.5, "Si5–Si8": 2.34, "Si8–H9": 1.71, "Si8–H10": 1.49, "Si8–H11": 1.5}, "bader_charge_e": -0.28, "bader_charges_e": {"Si1": 1.97, "Si5": 1.34, "Si8": 1.57}, "work_function_eV": {"the_layer_alone": 4.23, "with_it": 4.22}, "wavenumbers_cm-1": "265i 52 54 60 92 110 132 164 264 384 414 430 456 474 510 546 611 644 710 845 863 887 899 914 926 1420 2079 2099 2116 2127 2134 2158 2161", "to_the_nearest_spectators_Å": ["H10–H(l) 2.28", "H11–H(l) 2.44", "H6–H(l) 2.83"], "structure_Å": "Si1 0.00 0.00 3.00; H2 0.48 -0.92 1.92; H3 0.71 -0.36 4.27; H4 0.36 1.41 2.66; Si5 -2.31 -0.30 3.35; H6 -3.18 0.81 2.85; H7 -2.60 -0.44 4.82; Si8 -2.72 -2.33 2.28; H9 -4.20 -2.07 1.47; H10 -1.42 -2.92 1.84; H11 -3.38 -3.39 3.12; Si(s) -4.44 -2.34 -0.13; H(l) 0.38 -4.26 2.22; H(l) -5.00 -5.01 2.28; H(l) -5.25 2.47 1.85"}}, "notes": ["In RPBE the reactant lies above the free molecule at this structure, so barriers and rates from that state mean little there."], "doubts": ["The barrier to getting through the layer from the gas has no estimate here, and may be what limits this step."], "run_times": ["a search for a fragment's layers with the learned potential PET-MAD (176 atoms): 6,573 s on 16 vCPUs (AMD EPYC).", "anneals by molecular dynamics, and relaxations with a learned potential, and not DFT (120 atoms): 118 s on one shared H100.", "relaxations with a learned potential, and not DFT (120 atoms): 1 s on one shared H100.", "rev-vdW-DF2 relaxation of a slab in our DFT code, 4 runs (120 atoms): 216 to 423 s each on 16 vCPUs (AMD EPYC).", "rev-vdW-DF2 single point on a slab in our DFT code, with a search for lower electronic states, 4 runs (120 to 131 atoms): 54 to 1,012 s each on 16 vCPUs (AMD EPYC, Intel Xeon).", "a search for a fragment's poses with the learned potential PET-MAD (107 atoms): 632 s on 16 vCPUs (AMD EPYC).", "a search for a step's saddles with the learned potential PET-MAD, 3 runs (107 to 131 atoms): 771 to 2,371 s each on 16 vCPUs (AMD EPYC, Intel Xeon).", "a search for a fragment's poses among spectators with the learned potential PET-MAD (131 atoms): 441 s on 16 vCPUs (Intel Xeon).", "rev-vdW-DF2 search for a saddle and its ends in our DFT code, with the learned potential PET-MAD choosing the steps, 2 runs (131 atoms): 1,232 to 1,700 s each on 16 vCPUs (AMD EPYC, Intel Xeon).", "r²SCAN+rVV10 single point on a slab in our DFT code, with a search for lower electronic states, 2 runs (120 to 131 atoms): 208 to 451 s each on 16 vCPUs (AMD EPYC, Intel Xeon).", "optB88-vdW single point on a slab in our DFT code, with a search for lower electronic states, 2 runs (120 to 131 atoms): 52 to 77 s each on 16 vCPUs (AMD EPYC, Intel Xeon).", "RPBE single point on a slab in our DFT code, with a search for lower electronic states, 2 runs (120 to 131 atoms): 35 to 38 s each on 16 vCPUs (AMD EPYC).", "rev-vdW-DF2 force constants of an adsorbate by finite differences in our DFT code, 2 runs (131 atoms): 852 to 2,053 s each on 16 vCPUs (Intel Xeon)."]}